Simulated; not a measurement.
{"formula": "SrRuO3", "space_group": "Pm-3m", "property": "dilute substitutional solute", "of": {"solute": "Cu"}, "method": {"name": "r²SCAN supercell, relaxed in a fixed cell and corrected for its strain", "program": "dft", "known_error": "In pure non-magnetic metals, plain r²SCAN missed 22 measured heats of solution by 0.13 eV on average and up to 0.5, 32 changes of volume by 0.6 Å³ and up to 3.8, with transition metals' the worst, and 18 bindings with a vacancy by 0.07 eV and up to 0.2, and all three heats at saturation were 0.3 to 0.7 eV too high; no compound was checked; no magnet was checked in this functional."}, "notes": ["Those differ slightly, which adds to the error of any difference between the runs, and can by itself fail a check.", "One atom of Cu took the place of one of Ru or Sr or O in a ferromagnetic supercell of 60 atoms that repeats every 9.6 Å, and the atoms were relaxed in the fixed cell. Each of three unlike sites was calculated.", "No site between the atoms was calculated. Each relaxation kept its starting symmetry, so a lower form with less would have been missed. Zero-point motion and the entropy of vibrations are left out.", "The remaining notes are on the crystal's structure and ground state.", "A real form can lie above another if it is made at high pressure or temperature. DFT can also misrank two forms, as r²SCAN puts rutile above anatase, and hcp Co above bcc.", "Without a U, r²SCAN can turn an insulating oxide or halide with moments into a metal.", "r²SCAN can give a metal moments that are too large, or that the real one lacks, and can choose the wrong order."], "caution": "The crystal's structure or ground state is in some doubt; see the notes after the results.", "values": {"heat_of_solution_from_its_element_eV": null, "heat_of_solution_at_saturation_eV": null, "change_of_volume_Å3_per_solute_atom": null}, "structure": {"cell": {"a": 3.938}, "sites": [["Sr", "1a", 0, 0, 0], ["Ru", "1b", 0.5, 0.5, 0.5], ["O", "3c", 0, 0.5, 0.5]], "relaxed_in": "r²SCAN", "starting_structure": "a calculated one from the Materials Project"}, "ground_state": {"method": "r²SCAN", "program": "dft", "energy_above_hull_meV_per_atom": 26, "magnetic_order": "ferromagnetic"}, "notes_on_the_results": {"notes": ["With the Cu on Ru, a check fails. The crystal itself has a lower form, into which the defect lets it relax. With the atom put back, the supercell of 60 atoms relaxes to 22 meV per atom under the crystal, or 1.32 eV in all. There O has moved furthest, by 0.34 Å, and to within 0.1 Å the space group is Imma. The electrons or holes that it frees crowd the bands of so small a supercell, which can make its energy far too high. So the numbers below are only as calculated, and none counts as a value.", "Its heat of solution on Ru is −0.18 eV, counted from fcc Cu (space group Fm-3m), so dissolving it gives off heat. That is for the growth of the host that favours the solute most, with a chemical potential, counted from the element at 0 K, of −0.78 eV for Ru, in equilibrium with solid Sr₅Ru₄O₁₅ (structure by analogy). It would be 2.25 eV on Sr and 4.93 eV on O, in the growth that favours each. So those differences aren't site preferences. In a growth in which the host is poorest in Ru, the Cu prefers the site of Ru to that of Sr by 2.43 eV. In a growth in which the host is poorest in Sr, the Cu prefers the site of Ru to that of Sr by 2.43 eV. In a growth in which the host is poorest in O, the Cu prefers the site of Ru to that of Sr by 2.04 eV. At saturation the heat on Ru is 0.00 eV, with chemical potentials, counted from the elements at 0 K, of −0.18 eV for Cu and −0.78 eV for Ru, in equilibrium with solid Sr₄Ru₃O₁₀ from the Materials Project, solid Sr₅Ru₄O₁₅ (structure by analogy) and solid SrCu₃Ru₄O₁₂ from the Materials Project. That heat depends on how stable solid Sr₅Ru₄O₁₅ really is, for which only a predicted structure was used. With little or no cost even then, it may dissolve far beyond the dilute limit, or form a compound that isn't listed.", "Relaxing moves the nearest atoms: 6 O by 0.10 Å outwards on average. By the cell's stress and the host's bulk modulus, each atom of Cu would swell the crystal by 2.3 Å³, or 19% of a mean atom's volume. The Cu has a moment of 0.35 μB, along the host's. It changes the crystal's net moment by −0.27 μB.", "The remaining notes are on the crystal's structure and ground state.", "The crystal lies 26 meV per atom above another structure of this formula, one from the Materials Project in space group Pnma.", "The ground state leaves out spin–orbit coupling, which is strong on Ru, and can change or remove the moments, and with them the order and any gap."]}, "run_times": {"this_property": ["Choice of a supercell: 3 s on 16 vCPUs (AMD EPYC).", "r²SCAN single point, 3 runs (5 atoms, 2,592 k-points, spin-polarised): 44 to 59 s each on 4 vCPUs (AMD EPYC), summing to 2.7 min.", "r²SCAN single point, 10 runs (60 atoms, spin-polarised): from 31 s (3×3×3 k-mesh) to 8.9 min (6×6×6 k-mesh) on 16 vCPUs (AMD EPYC), summing to 34 min.", "r²SCAN relaxation in a fixed cell, 6 runs (60 atoms, 3×3×3 k-mesh, spin-polarised): from 57 s (4 steps) to 2.4 min (9 steps) on 16 vCPUs (AMD EPYC), summing to 8.6 min.", "r²SCAN single point (60 atoms, 3×3×3 k-mesh, spin-polarised): 2.1 min on 16 vCPUs (AMD EPYC).", "Together these used 12 vCPU-hours.", "Its runs, timed or not, include those on the perfect crystal, but not any shared ones behind its elements' energies and its competing phases."]}}